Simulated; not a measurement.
{"formula": "TlCoInF6", "space_group": "C2/m", "property": "orbital make-up of the electronic states", "method": {"name": "r²SCAN+U (U = 2.3 eV on Co), with Löwdin's projections of the states", "program": "our DFT code", "known_error": "In our tests on eleven compounds of Cr to Ni, VASP's U, which acts on other orbitals than our DFT code's, gave the d states 1 to 9 points more of the valence edge, in one made the lowest empty state another band's, and moved the d states' centre up by up to 0.4 eV and the anion's p down by up to 0.6 in the five where those were compared, while another choice of orbitals often changes a share by 10 to 60% of itself."}, "notes": ["Our DFT code projects the states on free atoms' orbitals, made orthogonal by Löwdin's method, and our own script averages over energy, so counts and shares are approximate.", "A shell's centre is the mean energy of the middle 80% of its filled states, over all its element's atoms, and its marks are the means around their 10% and 90% points. Its count includes its share of the bonds, so a formally empty shell has one too.", "What a shell has below the lowest energy that is counted, as in the 2s bands of N, O and F, is left out, so its count can be short.", "Energies are from the valence-band top, and states are counted down to −12 eV, or −17 for Tl 6s and In 5s. A shell may have gaps between its marks, so its centre is a mean and needn't be a level. Weight in a distant band can pull a mark far out, and the centre too.", "The U lowers the filled states of the shell that it acts on and raises the empty ones, so these figures depend on its size.", "The shares of the highest filled and the lowest empty state are means over any states that are degenerate with them. Those within 0.3 eV can differ, since a flatter band nearby can outweigh that state.", "The rest of the states lies in shells that aren't named, such as most elements' outer s, or in no orbital, as between the atoms. Most metals' empty p shells aren't projected on, so their neighbours' counts and shares take in part of that weight.", "These states are calculated without spin–orbit coupling, which would split In 5p and Tl 6p.", "The remaining notes are on the crystal's structure and ground state.", "In our tests on five chlorides and bromides, the gap in r²SCAN with a U was up to 1.5 eV too narrow. We have tested no fluoride, whose gap may be several eV too narrow.", "With spin–orbit coupling a gap in r²SCAN+U is usually too narrow, so it needn't be nearer the real one than the gap without.", "r²SCAN+U can choose the wrong magnetic order, or give one to a crystal that really has none.", "With a U, an order of the d orbitals can distort a crystal far more than it really does."], "caution": "The crystal's structure or ground state is in some doubt; see the notes after the results.", "values": {"filled_shells": {"Tl 6s": {"electrons_per_atom": 1.9, "centre_eV": -3.59, "lower_mark_eV": -5.7, "upper_mark_eV": -2.3}, "Tl 6p": {"electrons_per_atom": 0.3, "centre_eV": -3.9, "lower_mark_eV": -5.5, "upper_mark_eV": -2.0}, "Co 3d": {"electrons_per_atom": 7.1, "centre_eV": -2.12, "lower_mark_eV": -5.5, "upper_mark_eV": -0.1}, "In 5s": {"electrons_per_atom": 0.4, "centre_eV": -6.75, "lower_mark_eV": -7.1, "upper_mark_eV": -4.8}, "In 5p": {"electrons_per_atom": 0.5, "centre_eV": -5.06, "lower_mark_eV": -6.0, "upper_mark_eV": -3.6}, "F 2p": {"electrons_per_atom": 5.6, "centre_eV": -4.05, "lower_mark_eV": -5.9, "upper_mark_eV": -2.8}}, "shares_within_0.3_eV_of_the_valence_band_top_percent": {"Co 3d": 87, "F 2p": 12, "the rest": 1}, "shares_within_0.3_eV_of_the_conduction_band_bottom_percent": {"Tl 6p": 72, "In 5s": 9, "F 2p": 8, "Co 3d": 3, "In 5p": 1, "the rest": 7}, "shares_of_the_highest_filled_state_percent": {"Co 3d": 82, "F 2p": 16, "Tl 6p": 1, "the rest": 1}, "shares_of_the_lowest_empty_state_percent": {"Tl 6p": 86, "F 2p": 7, "In 5s": 1, "the rest": 5}}, "structure": {"cell": {"a": 13.405, "b": 7.431, "c": 7.757, "beta": 125.29}, "sites": [["Tl", "4i", 0.4612, 0, 0.7136], ["Co", "4e", 0.25, 0.25, 0], ["In", "2a", 0, 0, 0], ["In", "2c", 0, 0, 0.5], ["F", "4i", 0.0742, 0, 0.3242], ["F", "4i", 0.3089, 0, 0.0528], ["F", "8j", 0.1153, 0.2083, 0.6851], ["F", "8j", 0.116, 0.2081, 0.0483]], "relaxed_in": "r²SCAN+U (U = 2.3 eV on Co)", "starting_structure": "a calculated one from the Alexandria database"}, "ground_state": {"method": "r²SCAN+U", "program": "our DFT code", "energy_above_hull_meV_per_atom": 30, "magnetic_order": "antiferromagnetic"}, "notes_on_the_results": {"notes": ["The remaining notes are on the crystal's structure and ground state.", "The crystal's relaxation began in space group Imma with 18 atoms in the primitive cell, and didn't keep that symmetry.", "The electrons with a U may settle in several states, and this is the lowest that a search found in this cell."]}, "run_times": {"this_property": ["Our DFT code, r²SCAN+U single point with density of states (18 atoms, 5×5×5 k-mesh, 11×11×11 k-mesh for the density of states, spin-polarised): 5.5 min on 16 vCPUs (Intel Xeon)."]}}